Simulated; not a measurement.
{"formula": "BaV2SiO8", "space_group": "C2/m", "property": "electric field gradients and quadrupole couplings", "method": {"name": "r²SCAN", "program": "dft", "known_error": "In our tests on 74 crystals, 83 quadrupole couplings of various elements lay typically 10% from the measured ones, and within 25% four times in five, though small ones can be far off."}, "notes": ["The gradients are for atoms at rest. Vzz is the tensor's principal value of largest size. A coupling is the size of eQVzz/h, for the isotope's tabulated quadrupole moment Q (Stone, IAEA, INDC(NDS)-0833, 2021). A site's number counts its element's sites in the structure's order.", "The remaining notes are on the crystal's structure and ground state.", "In our tests on thirteen oxides of pentavalent V, the gap in r²SCAN was from 13% narrower than the measured one to 30% wider, and more often wider."], "caution": "Some of these results are doubtful; see the notes after them.", "values": {"sites": {"Ba": {"Vzz_1e21_V_per_m2": -13.7, "asymmetry": 0.11, "isotope": "137Ba", "quadrupole_coupling_size_MHz": 78.4, "highest_NQR_line_MHz": 39.3}, "V": {"Vzz_1e21_V_per_m2": 0.64, "asymmetry": 0.03, "Vzz_axis": "at 35° to its shortest bond (to O)", "isotope": "51V", "quadrupole_coupling_size_MHz": 0.81, "highest_NQR_line_MHz": 0.174}, "Si": {"Vzz_1e21_V_per_m2": -0.24, "asymmetry": 0.31}, "O1": {"Vzz_1e21_V_per_m2": 5.07, "asymmetry": 0.29, "isotope": "17O", "quadrupole_coupling_size_MHz": 3.14, "highest_NQR_line_MHz": 0.926}, "O2": {"Vzz_1e21_V_per_m2": 0.72, "asymmetry": 0.88, "isotope": "17O", "quadrupole_coupling_size_MHz": 0.446, "highest_NQR_line_MHz": 0.12}, "O3": {"Vzz_1e21_V_per_m2": 5.86, "asymmetry": 0.11, "isotope": "17O", "quadrupole_coupling_size_MHz": 3.62, "highest_NQR_line_MHz": 1.08}}}, "structure": {"cell": {"a": 8.482, "b": 5.352, "c": 7.475, "beta": 93.79}, "sites": [["Ba", "2a", 0, 0, 0], ["V", "4i", 0.3666, 0, 0.6966], ["Si", "2c", 0, 0, 0.5], ["O", "4i", 0.2053, 0, 0.5529], ["O", "4i", 0.3201, 0, 0.9088], ["O", "8j", 0.0219, 0.2308, 0.332]], "relaxed_in": "r²SCAN", "starting_structure": "a calculated one from the Open Quantum Materials Database"}, "ground_state": {"method": "r²SCAN", "program": "dft", "energy_above_hull_meV_per_atom": 35, "magnetic_order": "none"}, "notes_on_the_results": {"notes": ["By Löwdin's projections, V's d orbitals hold 3.25 electrons, and dxy + dx²−y² − (dxz + dyz)/2 − dz² is −0.06, with z along the axis of Vzz. These counts move charge from anions to cations, so they compare only between sites with like neighbours, and to about 0.03 electron. A positive imbalance makes Vzz more positive, but uneven p orbitals, which aren't counted, often outweigh it.", "Where the asymmetry is near 1, Vzz's sign and axis say little."]}, "run_times": {"this_property": ["r²SCAN single point with electric field gradients (12 atoms, 240 k-points): 17 s on 4 vCPUs (AMD EPYC).", "r²SCAN single point (12 atoms, 240 k-points): 21 s on 4 vCPUs (AMD EPYC).", "Together these used 2.5 vCPU-minutes."]}}